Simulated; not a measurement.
{"title": "Selective deposition: Ru(tmm)(CO)₃ [tricarbonyl(trimethylenemethane)ruthenium] on a layer of the inhibitor SiMe₂(NMe₂)₂ [bis(dimethylamino)dimethylsilane] on bare Ru(0001)", "layer": {"each_molecule_binds_by": "SiMe₂(NMe₂)₂ → SiC₆H₁₇N₂* + ½ H₂", "molecules_in_the_full_cell": 3, "molecules_per_nm2": 1.9, "note": "The layer is taken as given here, whether or not it would form and last at a process's temperature."}, "notation": "A star marks what is bound to the surface, and an inhibitor's group is written as its formula in square brackets.", "series": [{"series": "Selective deposition: Ru(tmm)(CO)₃ [tricarbonyl(trimethylenemethane)ruthenium] on a layer of SiMe₂(NMe₂)₂ [bis(dimethylamino)dimethylsilane] on each surface", "what_changes": "the surface"}, {"series": "Selective deposition: each precursor on a layer of SiMe₂(NMe₂)₂ [bis(dimethylamino)dimethylsilane] on bare Ru(0001)", "what_changes": "the precursor"}, {"series": "Selective deposition: Ru(tmm)(CO)₃ [tricarbonyl(trimethylenemethane)ruthenium] on a layer of each inhibitor on bare Ru(0001)", "what_changes": "the inhibitor"}], "method": {"slab": "The slab was cut from the bulk crystal, with 4 atomic layers. The lowest 2 are held at the bulk's places. Its pattern was then repeated in a wider cell. Learned potentials proposed the layer's packing. For this record DFT relaxed all but the 50 held atoms of the slab's 178 (Ru₁₀₀Si₃C₁₈H₅₁N₆), in a periodic cell of 13.49 by 13.49 Å at 120° (1.57 nm²) that is 30 Å high. Those atoms and that height are the full layer's.", "dft": "Plane-wave PAW DFT, with a cutoff of 540 eV (around which the plane waves fade out), a 2×2 mesh of k-points shifted from Γ by 0.5 and 0.5 of a step, Gaussian smearing of 0.2 eV and a dipole correction. Each gas is one molecule in a box, at the same cutoff. Structures were converged on r²SCAN+rVV10's own forces, to 0.05 eV/Å, or at worst 0.1, unless a doubt says otherwise, by our optimiser, in which a learned potential only chooses the next point. Each energy is then a single point with a search for lower electronic states, magnetic ones included. The values in optB88-vdW and rev-vdW-DF2 are such single points on r²SCAN+rVV10's structures, and not those methods' own minima or saddles.", "search": "The structures were proposed by the potential PET-MAD (PET-MAD-S 1.6, learned from r²SCAN without spin), with D3(BJ) added. For binding, the whole precursor was dropped on the layer from up to 32 starts, and the lowest were briefly annealed with the layer. A reaction's own start counts as bound too, unless the potential's way in to it has a hump that would hinder it. A lower start behind such a hump is noted, or listed as a reaction if it binds by over 1.8 eV. Each search's energies count from the lowest, in DFT, of a few forms of the layer alone, among them any lower one that it had itself made. These reactions were searched, unless a note says otherwise: up to three sorts with the face itself, at the roomiest places that the layer leaves, and the likeliest of a few sorts of attack on the inhibitor. For each, the precursor was lowered into the layer from up to 32 starts, held with its bonds half made, and annealed. The lowest structures were climbed to saddles, or scanned along those bonds. Where the top was low, the precursor was also drawn back out by stages, to look for a higher point on its way in. DFT then converged the best path's top and its products, but didn't follow the path between them. A saddle has a negative curvature in DFT along the reacting bonds, and may have soft unstable motions besides. Where none was reached, the top is a structure that springs held, without the springs' energy, which can lie above or below the true saddle. Where the way in has a top too, the values are for the one whose free energy at 500 K is estimated to be higher, and each rate takes whichever is higher by its own method and temperature. A second learned potential also annealed some of the best structures, and its structure is used where DFT found that clearly lower. A lower pose or path, or another reaction altogether, may exist.", "states": "All of these are r²SCAN+rVV10's, unless a key names another method. An atom's number is its place in the cell, and a bonded neighbour is any atom within about 1.3 times the sum of the covalent radii, which at a saddle can be a mere contact. Energies count from the surface before the step, with any arriving gas far away. The dipole is the whole cell's, and is positive where its positive end is on top. The room above a site is the mean distance to the inhibitors' nearest heavy atom from points 1.5, 3 and 4.5 Å above it, each counted up to 6 Å. Positions are those of the precursor and the atoms that hold it, with the vacuum along +z.", "rates": "Rates are by transition-state theory, from each named method's energies on r²SCAN+rVV10's structures, with a value for each temperature. The spread is the range of the methods' logarithms. rev-vdW-DF2 and optB88-vdW are close kin, so their agreement shows little. Gases are ideal, with their translation, rigid rotation, symmetry number and spin. Estimated vibrations come from a rule of ours, which turns a gas's rigid motions into soft vibrations and is fitted to calculated ones, so their prefactors are only typical ones. On 919 calculated states, most of them outside that fit, it misses the free energy's thermal part by 12% on average (about 13-fold in a rate at 280 °C), and by far more with bulky ligands, so it's shifted to match a like calculated state where there is one. For a bulky precursor that is bonded or reacting on an insulator's layer, that shift instead comes from fits of ours to how tightly its structure is held, made on about 4,000 calculated states. With each face left out in turn, they miss those states' thermal part by 5% on average (about threefold in a rate at 250 °C). They're less sure in the most crowded states, and at a top that is no saddle. On a conductor's layer the same fits are used, and are less sure, since they were made on insulators. They're corrected there by half of their mean miss on the clean face, for that precursor or else for others. Every site is taken to cover 0.2 nm², to match the calculated one, to ignore its neighbours and to trap each molecule that strikes it while it's empty. Desorption follows from that by detailed balance. “At once” marks a constant over kT/h, about 10¹³ s⁻¹, where this theory fails and no spread is given. A reaction's rate is how fast an unreacted site is converted for good, if that were its only reaction. A product can fall back until its by-product leaves, or until a further step uses it up, which is assumed to take a second. Only the time that a site spends unreacted is counted, so a rate can exceed that step's. An H atom that splits off an arriving molecule on a metal is assumed not to return. The rate includes the wait for a molecule, so it can't exceed the collisions, and methods that all reach that limit may still differ on the barrier. Tunnelling, other conformers and a weakly bound molecule's free gliding are left out, so the spread isn't the whole error. These are single steps on an ideal face, and not rates of growth. An unbonded top on the way in has a loose molecule's estimate, plus 0.14 eV at 500 K, which is the mean excess of six such tops' own vibrations on oxides."}, "known_errors": ["This method's transition states missed our check against measurements: r²SCAN+rVV10 put 18 of 19, mostly of small molecules on silicon and metals, lower against the gas than experiments do, and was off by 0.38 eV on average (76% of their mean size, or 3.7 decades in a rate at 250 °C), and rev-vdW-DF2 by 0.30 eV (59%). A second check judged r²SCAN+rVV10's mean errors by pass marks that we fixed beforehand. Its measurements are mostly of small molecules, and its desorptions mostly of weakly bound ones, near 200 K. The 55 free-energy barriers to desorption from metals were 22% off, mostly too high, which passes, but is no better than guessing one value for all (rev-vdW-DF2 was 30% off, mostly too low, and misses). Without Au and Ag r²SCAN+rVV10's error is 32%, which would miss. The 31 on bare oxides and graphite were 18% off, which passes (rev-vdW-DF2 was 29% off, and misses). The 20 prefactors of desorption were 1.5 decades off, mostly too high, which only just passes, but is no better than guessing one value for all. The 16 free-energy barriers to a first reaction on metals were 26% off, mostly too low, which misses (rev-vdW-DF2 was 26% off, mostly too low, and misses). The 14 free-energy barriers to a layer's decomposition on metals were 51% off, mostly too high, which misses, and is no better than guessing one value for all (rev-vdW-DF2 was 50% off, and misses). The worst was four times too high, in a perfect layer that left its fragments no free site, and 3 more layers gave no value. The 10 chances that a precursor reacts at a collision were 4.2 decades off, too high in 8, which misses, and is no better than guessing one value for all (rev-vdW-DF2 was 4.0 decades off, too high in 8, and misses). About half of those references are our estimates from the dose that saturates a face, whereas the calculation is for its best site. The 12 chances that H₂ or CH₄ reacts at a collision with a metal were 1.6 decades off, too high in 12, which passes (rev-vdW-DF2 was 1.0 decades off, too high in 10, and passes). The 43 full layers' densities were 27% off, which misses. On metals the outcome was right for 42 of 43 molecules that react on heating, and 18 of 27 that leave whole, which misses. Another 5 of its slowest cases hadn't ended. No rate was checked for a precursor of Mo, Ru or Hf, on a native oxide, or for any precursor on a layer.", "The layer is one packing in a small periodic cell, on an ideal slab, and a missing molecule repeats in every cell. A real layer has a range of gaps, and boundaries and dirt, and can spread aside to make room. A co-reactant can also change it, as by hydrolysing a silane's remaining ligands. So these numbers don't say whether a real film grows. No barrier in a layer has been checked against a measurement.", "Forty cases on layers were searched again, from another seed and with twice the effort. In r²SCAN+rVV10, 76 bound states moved by 0.06 eV on average (5% of the binding), and three were lower by 0.2 to 0.9 eV. 126 reactions' tops moved by 0.15 eV (13% of their mean distance from the gas's level): 12 were lower by 0.2 to 1.3 eV, and 14 higher by 0.2 to 1.0. So the fastest rate at 250 °C moved over a hundredfold on 17 of 75 faces. Both searches share their potentials and their rules for sites, and can miss the same path.", "Outside the rates, energies are electronic ones, extrapolated to no smearing, with no zero-point, thermal or entropy terms and no spin–orbit coupling. They hold for this slab and coverage, and the slab's size wasn't varied for this case.", "These are calculated steps on ideal slabs, and no forecast of whether or where a film grows, even where the methods agree. A rule that we built on such steps called 22 of 50 published cases of selective deposition rightly (44%), where always saying “no selectivity” gets 25."], "on_the_full_layer": {"the_layer_alone": {"room_above_the_roomiest_site_Å": 2.3, "work_function_eV": 2.97, "dipole_e_Å": 1.9}, "binding": {"value": {"quantity": "adsorption energy of the whole precursor, which is negative where it binds", "eV": {"r²SCAN+rVV10": -0.51, "optB88-vdW": -0.63, "rev-vdW-DF2": -0.39}, "agreement": "The slab's 3 methods with dispersion agree on the sign, and span 0.24 eV, or 47% of r²SCAN+rVV10's value."}, "held_by": "no bond or hydrogen bond, going by distances", "shortest_distances_Å": {"its O to an inhibitor's H": 2.48}, "height_of_its_Ru_above_the_undisturbed_layer's_highest_heavy_atom_Å": 1.5, "bader_charge_of_the_bound_molecule_e": -0.04}, "reactions": [{"sort": "scission of its Ru–CO bond", "equation": "Ru(tmm)(CO)₃ → Ru(tmm)(CO)₂* + CO*"}, {"sort": "scission of one of its C–H bonds", "equation": "Ru(tmm)(CO)₃ → C₇H₅O₃Ru* + H*, by C–H scission", "outcome": "DFT converged a saddle.", "doubts": ["Some of these results are doubtful; see the notes after them."], "values": [{"quantity": "energy of the saddle, from the layer and the gas apart", "eV": {"r²SCAN+rVV10": 0.32, "optB88-vdW": 0.6, "rev-vdW-DF2": 0.67}, "agreement": "The slab's 3 methods with dispersion agree on the sign, and span 0.35 eV, or 109% of r²SCAN+rVV10's value."}, {"quantity": "barrier, from the bound precursor to the saddle", "eV": {"r²SCAN+rVV10": 0.82, "optB88-vdW": 1.23, "rev-vdW-DF2": 1.07}, "agreement": "The slab's 3 methods with dispersion span 0.41 eV, or 50% of r²SCAN+rVV10's value."}, {"quantity": "that top less the same reaction's on the clean face, each from its own reactants apart, in its own cell and at its own best site, which needn't be the same one", "eV": {"r²SCAN+rVV10": 4.23, "optB88-vdW": 3.5, "rev-vdW-DF2": 3.95}, "agreement": "The slab's 3 methods with dispersion agree on the sign, and span 0.73 eV, or 17% of r²SCAN+rVV10's value."}, {"quantity": "reaction energy with all the products on the surface, from the layer and the gas apart", "eV": {"r²SCAN+rVV10": -0.39, "optB88-vdW": -0.02, "rev-vdW-DF2": 0.03}, "agreement": "The slab's 3 methods with dispersion lie on both sides of zero, and span 0.42 eV, or 108% of r²SCAN+rVV10's value."}], "states": [{"state": "the reaction's top", "energy_eV": 0.32, "lengths_Å": {"C180–H184": 1.56, "H184–Ru91": 1.66, "C180–Ru95": 2.17}, "height_of_its_Ru_above_the_undisturbed_layer's_highest_heavy_atom_Å": -0.8, "bonded_neighbours_Å": {"Ru91": "H184 1.66, C180 2.09, 9 Ru at 2.64 to 2.75", "Ru95": "C180 2.17, C183 2.30, C181 2.34, 9 Ru at 2.66 to 2.74", "C180": "H185 1.11, C181 1.45, Ru91 2.09, Ru95 2.17, Ru86 2.40", "H184": "Ru91 1.66"}, "bader_charges_e": {"Ru91": 0.1, "Ru95": 0.19, "C180": -0.37, "H184": -0.06}, "work_function_eV": 3.95, "dipole_e_Å": 1.02}, {"state": "the products on the surface", "energy_eV": -0.39, "lengths_Å": {"C180–H184": 2.63, "H184–Ru91": 1.82, "C180–Ru95": 2.15}, "height_of_its_Ru_above_the_undisturbed_layer's_highest_heavy_atom_Å": -0.8, "bonded_neighbours_Å": {"Ru91": "H184 1.82, C180 2.06, 9 Ru at 2.62 to 2.77", "Ru95": "C180 2.15, C183 2.26, C181 2.36, 9 Ru at 2.66 to 2.75", "C180": "H185 1.13, C181 1.44, Ru91 2.06, Ru95 2.15, Ru86 2.31", "H184": "Ru91 1.82, Ru96 1.83, Ru100 2.00"}, "bader_charges_e": {"Ru91": 0.2, "Ru95": 0.2, "C180": -0.43, "H184": -0.28}, "work_function_eV": 3.98, "dipole_e_Å": 0.99}], "positions_Å": {"the reaction's top": "Ru86 9.42 5.45 12.31; Ru91 8.09 7.78 12.39; Ru95 10.81 7.79 12.40; Ru99 12.12 10.14 12.30; Ru100 9.46 10.17 12.31; Ru179 9.05 8.47 16.90; C180 9.39 7.22 13.93; C181 10.31 8.06 14.67; C182 10.91 7.68 15.91; C183 10.58 9.37 14.06; H184 8.05 8.02 14.03; H185 9.22 6.24 14.43; H186 11.76 8.27 16.21; H187 10.99 6.62 16.11; H188 11.35 9.92 14.62; H189 9.62 10.02 14.15; C190 9.31 7.13 18.23; O191 9.58 6.51 19.16; C192 7.37 8.96 17.53; O193 6.31 9.28 17.89; C194 9.45 10.29 16.75; O195 9.66 11.43 16.89"}, "notes_on_the_results": {"doubts": ["Its saddle wasn't followed down to the reactants and the products.", "The search moved inhibitors by up to 3.2 Å across the face, and the energies include that. No barrier to those moves was calculated, so the layer may block more than this shows."]}}, {"sort": "an attack at a lone pair of the inhibitor's N", "equation": "[C₆H₁₇N₂Si]* + Ru(tmm)(CO)₃ → [C₆H₁₇N₂Si]Ru(tmm)(CO)₂* + CO", "outcome": "DFT converged a saddle. On the way in between the inhibitors, the potential found no hump that lay above both its own top of the reaction and a level 1.1 eV under the gas.", "doubts": ["Its by-product was started where a simple model of dispersion holds it well, so it may bind more strongly elsewhere on the surface.", "Some of these results are doubtful; see the notes after them."], "values": [{"quantity": "energy of the saddle, from the layer and the gas apart", "eV": {"r²SCAN+rVV10": 1.41, "optB88-vdW": 1.26, "rev-vdW-DF2": 1.51}, "agreement": "The slab's 3 methods with dispersion agree on the sign, and span 0.25 eV, or 18% of r²SCAN+rVV10's value."}, {"quantity": "barrier, from the bound precursor to the saddle", "eV": {"r²SCAN+rVV10": 1.92, "optB88-vdW": 1.89, "rev-vdW-DF2": 1.91}, "agreement": "The slab's 3 methods with dispersion span 0.03 eV, or 2% of r²SCAN+rVV10's value."}, {"quantity": "reaction energy with all the products on the surface, from the layer and the gas apart", "eV": {"r²SCAN+rVV10": 0.7, "optB88-vdW": 0.54, "rev-vdW-DF2": 0.81}, "agreement": "The slab's 3 methods with dispersion agree on the sign, and span 0.27 eV, or 39% of r²SCAN+rVV10's value."}, {"quantity": "reaction energy with its last product in the gas, from the layer and the gas apart", "eV": {"r²SCAN+rVV10": 0.87, "optB88-vdW": 0.77, "rev-vdW-DF2": 0.97}, "agreement": "The slab's 3 methods with dispersion agree on the sign, and span 0.20 eV, or 23% of r²SCAN+rVV10's value."}], "states": [{"state": "the reaction's top", "energy_eV": 1.41, "lengths_Å": {"Ru179–N171": 2.9, "Ru179–C190": 2.66}, "height_of_its_Ru_above_the_undisturbed_layer's_highest_heavy_atom_Å": 1.5, "bonded_neighbours_Å": {"N171": "C170 1.46, C172 1.46, Si153 1.77", "Ru179": "C194 1.87, C192 1.88, C181 2.08, C183 2.14, C182 2.26, C180 2.32", "C190": "O191 1.14"}, "bader_charges_e": {"N171": -1.46, "Ru179": 0.87, "C190": 1.1}, "work_function_eV": 3.4, "dipole_e_Å": 1.53}, {"state": "the products on the surface", "energy_eV": 0.7, "lengths_Å": {"Ru179–N171": 2.3, "Ru179–C190": 5.79}, "height_of_its_Ru_above_the_undisturbed_layer's_highest_heavy_atom_Å": 1.0, "bonded_neighbours_Å": {"N171": "C170 1.47, C172 1.48, Si153 1.81, Ru179 2.30", "Ru179": "C192 1.87, C194 1.88, C181 2.07, C183 2.18, C180 2.26, C182 2.27, N171 2.30", "C190": "O191 1.13"}, "bader_charges_e": {"N171": -1.41, "Ru179": 0.9, "C190": 1.21}, "work_function_eV": 3.68, "dipole_e_Å": 1.28}, {"state": "the surface without what leaves", "energy_eV": 0.87, "lengths_Å": {"Ru179–N171": 2.3}, "height_of_its_Ru_above_the_undisturbed_layer's_highest_heavy_atom_Å": 1.0, "bonded_neighbours_Å": {"N171": "C170 1.47, C172 1.48, Si153 1.81, Ru179 2.30", "Ru179": "C192 1.87, C194 1.88, C181 2.07, C183 2.18, C180 2.26, C182 2.27, N171 2.30"}, "bader_charges_e": {"N171": -1.41, "Ru179": 0.9}, "work_function_eV": 3.68, "dipole_e_Å": 1.28}], "notes_on_the_results": {"doubts": ["Its saddle wasn't followed down to the reactants and the products."]}}], "rates": {"celsius": [150, 250, 350], "gas_pressure_Pa": 10, "log10_collisions_with_a_site_per_second": [4.2, 4.2, 4.1], "the_whole_molecule": {"vibrations": "estimated", "entropy_of_adsorption_J_per_mol_K_at_250_C_and_1_bar": -184, "desorption": {"log10_rate_constant_per_second": {"r²SCAN+rVV10": [12.9, "at once", "at once"], "rev-vdW-DF2": ["at once", "at once", "at once"], "optB88-vdW": [11.4, 12.6, "at once"]}}, "log10_share_of_sites_taken_if_it_did_not_react": {"r²SCAN+rVV10": [-8.6, -9.6, -10.2], "rev-vdW-DF2": [-10.0, -10.7, -11.1], "optB88-vdW": [-7.2, -8.4, -9.3], "spread": [2.8, 2.3, 1.8]}}, "reactions": [{"equation": "Ru(tmm)(CO)₃ → Ru(tmm)(CO)₂* + CO*"}, {"equation": "Ru(tmm)(CO)₃ → C₇H₅O₃Ru* + H*, by C–H scission", "note": "By r²SCAN+rVV10 at 150 °C its H could return within a second, so its rate holds only if that H is carried off.", "vibrations": "estimated", "over_its_transition_state_from_the_bound_molecule": {"log10_prefactor_per_second_at_250_C": 11.5, "arrhenius_activation_energy_eV_at_250_C": {"r²SCAN+rVV10": 0.62, "rev-vdW-DF2": 0.87, "optB88-vdW": 1.03}, "log10_rate_constant_per_second": {"r²SCAN+rVV10": [4.1, 5.5, 6.5], "rev-vdW-DF2": [1.1, 3.1, 4.5], "optB88-vdW": [-0.8, 1.6, 3.2], "spread": [4.9, 3.9, 3.3]}}, "log10_reverse_rate_constant_per_second": {"r²SCAN+rVV10": [4.7, 6.2, 7.3], "rev-vdW-DF2": [5.4, 6.8, 7.8], "optB88-vdW": [5.7, 7.0, 7.9], "spread": [1.0, 0.8, 0.6]}, "log10_chance_that_a_colliding_molecule_reacts_before_it_leaves": {"r²SCAN+rVV10": [-8.8, -8.3, -7.9], "rev-vdW-DF2": [-13.0, -11.7, -10.8], "optB88-vdW": [-12.2, -11.1, -10.2], "spread": [4.2, 3.4, 2.9]}, "log10_rate_per_site_per_second_if_it_were_the_only_reaction": {"r²SCAN+rVV10": [-4.6, -4.1, -3.8], "rev-vdW-DF2": [-8.8, -7.6, -6.7], "optB88-vdW": [-8.0, -6.9, -6.1], "spread": [4.2, 3.5, 2.9]}}, {"equation": "[C₆H₁₇N₂Si]* + Ru(tmm)(CO)₃ → [C₆H₁₇N₂Si]Ru(tmm)(CO)₂* + CO, where the inhibitor's group is in square brackets", "vibrations": "estimated", "over_its_transition_state_from_the_bound_molecule": {"log10_prefactor_per_second_at_250_C": 12.8, "log10_rate_constant_per_second": {"r²SCAN+rVV10": [-8.7, -4.6, -1.8], "rev-vdW-DF2": [-8.6, -4.5, -1.8], "optB88-vdW": [-8.4, -4.3, -1.6], "spread": [0.3, 0.3, 0.2]}}, "log10_rate_per_site_per_second_if_it_were_the_only_reaction": {"r²SCAN+rVV10": [-17.4, -14.2, -12.1], "rev-vdW-DF2": [-18.6, -15.2, -12.9], "optB88-vdW": [-15.6, -12.8, -10.8], "spread": [3.0, 2.4, 2.1]}}]}}, "on_the_layer_with_one_molecule_missing": {"the_layer_alone": {"room_above_the_roomiest_site_Å": 4.1, "work_function_eV": 3.05, "dipole_e_Å": 1.83}, "binding": {"value": {"quantity": "adsorption energy of the whole precursor, which is negative where it binds", "eV": {"r²SCAN+rVV10": -3.38, "optB88-vdW": -2.5, "rev-vdW-DF2": -2.74}, "agreement": "The slab's 3 methods with dispersion agree on the sign, and span 0.88 eV, or 26% of r²SCAN+rVV10's value."}, "held_by": "bonding of its C to the face's Ru, bonding of its O to the face's Ru and bonding of its Ru to the face's Ru", "shortest_distances_Å": {"its C to the face's Ru": 2.04}, "height_of_its_Ru_above_the_undisturbed_layer's_highest_heavy_atom_Å": -2.4, "bader_charge_of_the_bound_molecule_e": -1.74}, "reactions": [{"sort": "scission of its Ru–CO bond", "equation": "Ru(tmm)(CO)₃ → Ru(tmm)(CO)₂* + CO*"}], "not_searched": ["No further reaction was searched, since in the learned potential the precursor reacts freely with the face itself."], "note_on_the_rates": "The bound precursor hardly leaves at these temperatures, so its metal is taken up however slowly it then reacts.", "rates": {"celsius": [150, 250, 350], "gas_pressure_Pa": 10, "log10_collisions_with_a_site_per_second": [4.2, 4.2, 4.1], "the_whole_molecule": {"vibrations": "estimated", "entropy_of_adsorption_J_per_mol_K_at_250_C_and_1_bar": -222, "desorption": {"log10_prefactor_per_second_at_250_C": 19.5, "arrhenius_activation_energy_eV_at_250_C": {"r²SCAN+rVV10": 3.36, "rev-vdW-DF2": 2.73, "optB88-vdW": 2.48}, "log10_rate_constant_per_second": {"r²SCAN+rVV10": [-20.5, -12.8, -7.7], "rev-vdW-DF2": [-13.0, -6.7, -2.5], "optB88-vdW": [-10.0, -4.3, -0.5], "spread": [10.5, 8.5, 7.2]}}, "log10_share_of_sites_taken_if_it_did_not_react": {"r²SCAN+rVV10": [0.0, 0.0, 0.0], "rev-vdW-DF2": [0.0, 0.0, 0.0], "optB88-vdW": [0.0, 0.0, 0.0], "spread": [0.0, 0.0, 0.0]}}, "reactions": [{"equation": "Ru(tmm)(CO)₃ → Ru(tmm)(CO)₂* + CO*"}]}}, "run_times": ["annealing of the layer with the learned potential PET-MAD and D3(BJ), 2 runs (152 to 178 atoms): 376 to 826 s each on 16 vCPUs (AMD EPYC).", "search for the precursor's poses on the layer with the learned potential PET-MAD and D3(BJ), 2 runs (169 to 195 atoms): 815 to 1,172 s each on 16 vCPUs (AMD EPYC).", "search for the precursor's reaction in the layer with the learned potential PET-MAD and D3(BJ), 4 runs (169 to 195 atoms): 2,996 to 5,253 s each on 16 vCPUs (AMD EPYC, Intel Xeon).", "r²SCAN+rVV10 relaxation of a molecule in the DFT code, with the learned potential PET-MAD choosing the steps, 2 runs (2 to 17 atoms): 14 to 42 s each on 8 vCPUs (AMD EPYC).", "r²SCAN+rVV10 single point of a molecule in the DFT code, with a search for lower electronic states, 2 runs (2 to 17 atoms): 18 to 45 s each on 8 vCPUs (AMD EPYC).", "r²SCAN+rVV10 relaxation, with the learned potential PET-MAD choosing the steps, 21 runs (152 to 195 atoms): 114 to 2,198 s each on 16 vCPUs (AMD EPYC, Intel Xeon).", "anneals by molecular dynamics, and relaxations with a learned potential, and not DFT, 8 runs (169 to 195 atoms): 95 to 230 s each on one shared H100.", "r²SCAN+rVV10 single point, with a search for lower electronic states, 16 runs (152 to 195 atoms): 2,090 to 3,363 s each on 16 vCPUs (AMD EPYC, Intel Xeon).", "r²SCAN+rVV10 search for a saddle in the DFT code, with the learned potential PET-MAD choosing the steps, 8 runs (169 to 195 atoms): 695 to 3,960 s each on 16 vCPUs (AMD EPYC).", "r²SCAN+rVV10 held relaxation, with the learned potential PET-MAD choosing the steps (195 atoms): 407 s on 16 vCPUs (AMD EPYC).", "rev-vdW-DF2 single point, with a search for lower electronic states, 16 runs (152 to 195 atoms): 938 to 1,615 s each on 16 vCPUs (AMD EPYC, Intel Xeon).", "optB88-vdW single point, with a search for lower electronic states, 16 runs (152 to 195 atoms): 938 to 1,795 s each on 16 vCPUs (AMD EPYC, Intel Xeon).", "rev-vdW-DF2 single point of a molecule in the DFT code, with a search for lower electronic states, 2 runs (2 to 17 atoms): 12 to 36 s each on 8 vCPUs (AMD EPYC).", "optB88-vdW single point of a molecule in the DFT code, with a search for lower electronic states, 2 runs (2 to 17 atoms): 10 to 38 s each on 8 vCPUs (AMD EPYC)."]}